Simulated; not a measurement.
{"formula": "CoFe2V3(PO4)6", "space_group": "P1", "property": "band gap and magnetic moments under pressure", "method": {"name": "r²SCAN+U (U = 2.3 eV on Co, 2.5 eV on Fe and 1 eV on V), from cells of slightly less and more volume with the shape and atoms relaxed, at 0 K", "program": "dft", "known_error": "In our tests of r²SCAN on nine mostly stiff crystals without moments, the gap's dE/d ln V was on average 1.0 eV from the measured one and its dE/dP 7 meV per GPa, though a soft crystal's error per GPa can be many times that, and those tests say nothing of a magnet's slopes."}, "notes": ["The remaining notes are on the crystal's structure and ground state.", "In our tests on oxides, the gap in r²SCAN with a U missed measured ones by 0.5 eV on average, and was about as often too wide as too narrow.", "r²SCAN+U can choose the wrong magnetic order, or give one to a crystal that really has none.", "With a U, an order of the d orbitals can distort a crystal far more than it really does."], "caution": "The crystal's structure or ground state is in some doubt; see the notes after the results.", "values": {"gap_slope_with_pressure_meV_per_GPa": null, "gap_slope_with_log_volume_eV": null, "least_direct_gap_slope_with_log_volume_eV": null, "log_moment_slope_with_log_volume": null, "hydrostatic_bulk_modulus_GPa": null}, "structure": {"cell": {"a": 8.349, "b": 8.442, "c": 8.45, "alpha": 60.78, "beta": 61.08, "gamma": 61.18}, "sites": [["Co", "1a", 0, 0, 0], ["Fe", "1a", 0.3594, 0.3621, 0.3608], ["Fe", "1a", 0.8595, 0.8627, 0.8613], ["V", "1a", 0.2135, 0.2146, 0.2159], ["V", "1a", 0.5016, 0.5054, 0.5045], ["V", "1a", 0.7163, 0.7176, 0.7175], ["P", "1a", 0.105, 0.4029, 0.8163], ["P", "1a", 0.3182, 0.9012, 0.6053], ["P", "1a", 0.4017, 0.8167, 0.107], ["P", "1a", 0.6036, 0.321, 0.902], ["P", "1a", 0.8115, 0.1087, 0.4021], ["P", "1a", 0.9012, 0.6061, 0.3222], ["O", "1a", 0.0498, 0.2482, 0.84], ["O", "1a", 0.1006, 0.4458, 0.306], ["O", "1a", 0.1246, 0.9004, 0.7624], ["O", "1a", 0.1658, 0.363, 0.9821], ["O", "1a", 0.247, 0.8375, 0.0519], ["O", "1a", 0.2673, 0.4375, 0.6183], ["O", "1a", 0.3033, 0.0981, 0.4432], ["O", "1a", 0.3585, 0.9837, 0.1669], ["O", "1a", 0.3775, 0.7478, 0.5229], ["O", "1a", 0.4332, 0.6208, 0.2713], ["O", "1a", 0.4418, 0.3022, 0.1002], ["O", "1a", 0.4786, 0.8637, 0.6725], ["O", "1a", 0.52, 0.3783, 0.7485], ["O", "1a", 0.6, 0.8074, 0.9432], ["O", "1a", 0.613, 0.2706, 0.4344], ["O", "1a", 0.6669, 0.4835, 0.8645], ["O", "1a", 0.7479, 0.5197, 0.3803], ["O", "1a", 0.7622, 0.1306, 0.9027], ["O", "1a", 0.8037, 0.9435, 0.5977], ["O", "1a", 0.8378, 0.0566, 0.2455], ["O", "1a", 0.8611, 0.6705, 0.4834], ["O", "1a", 0.8977, 0.7655, 0.1324], ["O", "1a", 0.9411, 0.6002, 0.8038], ["O", "1a", 0.9794, 0.1713, 0.3611]], "relaxed_in": "r²SCAN+U (U = 2.3 eV on Co, 2.5 eV on Fe and 1 eV on V)", "starting_structure": "a calculated one from the Materials Project"}, "ground_state": {"method": "r²SCAN+U", "program": "dft", "energy_above_hull_meV_per_atom": 41, "band_gap_eV": 0.6, "magnetic_order": "ferrimagnetic", "kind_of_order_is_decided_in_this_method": false}, "notes_on_the_results": {"notes": ["Under pressure the cell has a strain that costs next to nothing, so no slope is given.", "The remaining notes are on the crystal's structure and ground state.", "The crystal's relaxation began in space group R3 with 36 atoms in the primitive cell, and didn't keep that symmetry.", "The magnetic order is undecided, since the lowest states are too close to rank with confidence.", "The gap depends on the order: in r²SCAN+U and on the same k-points, another state, with opposed spins and no net moment, has a gap that is 0.14 eV narrower."]}, "run_times": {"this_property": ["r²SCAN+U relaxation in a fixed cell, 7 runs (36 atoms, 5×5×5 k-mesh, spin-polarised): from 6.7 min (1 step) to 39 min (11 steps) on 16 vCPUs, summing to 2.5 h."]}}